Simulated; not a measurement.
{"formula": "ZrCrB4", "space_group": "Cmmm", "property": "relaxed structure and formation energy", "method": {"name": "r²SCAN", "program": "dft", "known_error": "On magnetic metals in our tests, it missed measured formation enthalpies by 0.08 eV per atom and volumes by 2% on average. Its competing phases and elements may have used one too. Put on one zero, their energies agreed within 0.13 meV per atom in nine of ten, but about one magnetic run in fifty ended in another state."}, "notes": ["A learned potential took the relaxation's first steps, and DFT finished it. No distortion of lower symmetry was looked for, except any that an order of spins or orbitals brings, so the crystal may be unstable against one.", "The hull is built from a list of measured and predicted phases of these elements, in the same method. Most of those were relaxed by a learned potential and then loosely by DFT, which in a few left the potential's cell as it was.", "In our tests the cohesive energies of 22 transition metals missed by 0.4 eV per atom on average, and a compound carries its elements' errors in proportion.", "The states at the Fermi level are averaged over about 0.1 eV.", "A label such as B1 counts that element's sites, in the structure's order.", "r²SCAN puts the magnetic metals Cr, Fe and Co too low in energy beside many of their compounds, so one that has been made can seem unstable, most of all where that element is among its competing phases. In our tests, the formation energies of CoSb, Co₂P, Zr₂Co, HfCo₂, FeGe, FeSi and Cr₃Si lay about 0.1 to 0.2 eV per atom above measured ones, but those of Pt's alloys with Cr or Fe (CrPt₃, FePt, FePt₃ and Fe₃Pt) lay about as far below.", "r²SCAN can give a metal moments that are too large, or that the real one lacks, and can choose the wrong order."], "values": {"formation_energy_eV_per_atom": -0.721, "energy_above_hull_meV_per_atom": 0, "cohesive_energy_eV_per_atom": 6.38, "band_gap_eV": 0.0, "states_at_fermi_level_per_eV_per_atom": 0.22, "unenhanced_sommerfeld_coefficient_mJ_per_K2_per_mol_of_atoms": 0.51, "density_g_per_cm3": 5.7, "volume_Å3_per_atom": 9.05, "magnetic_order": "antiferromagnetic", "kind_of_order_is_decided_in_this_method": true, "net_moment_μB_per_formula_unit": 0.0, "dimensions_of_bonding": 3, "is_polar": false, "nearest_neighbours_Å": {"B–B": 1.72, "Cr–B": 2.22, "Zr–B": 2.52}, "neighbours": {"Zr": "14 B at 2.52 to 2.65 Å, 4 Cr (2 at 2.98 and 2 at 3.03 Å) and 5 Zr (2 at 3.30, 1 at 3.64 and 2 at 3.71 Å)", "Cr": "10 B (2 at 2.22 and 8 at 2.23 Å), 1 Cr at 2.46 Å and 4 Zr (2 at 2.98 and 2 at 3.03 Å)", "B1": "3 B (1 at 1.74 and 2 at 1.83 Å), 2 Cr at 2.22 Å and 4 Zr at 2.61 Å", "B2": "3 B at 1.72 Å, 4 Cr at 2.23 Å and 2 Zr at 2.52 Å", "B3": "3 B (2 at 1.72 and 1 at 1.83 Å), 2 Cr at 2.23 Å and 4 Zr (2 at 2.60 and 2 at 2.65 Å)"}, "lowest_mixture_of_other_formulas": [{"formula": "CrB2", "space_group": "P6/mmm", "share_of_atoms": 0.5, "formation_energy_eV_per_atom": -0.351, "structure_is_from": "the Materials Project"}, {"formula": "ZrB2", "space_group": "P6/mmm", "share_of_atoms": 0.5, "formation_energy_eV_per_atom": -1.063, "structure_is_from": "the Materials Project"}], "energy_above_that_mixture_meV_per_atom": -14}, "structure": {"cell": {"a": 7.168, "b": 9.182, "c": 3.299}, "sites": [["Zr", "4i", 0, 0.1985, 0], ["Cr", "4g", 0.3286, 0, 0], ["B", "4h", 0.1211, 0, 0.5], ["B", "4j", 0, 0.4064, 0.5], ["B", "8q", 0.2245, 0.3413, 0.5]], "relaxed_in": "r²SCAN", "before_relaxation": {"source": "a calculated one, made by putting other elements into a structure from the Materials Project or the Crystallography Open Database and relaxing it with the learned potential PET-OMat", "space_group": "Cmmm", "cell": {"a": 7.16, "b": 9.162, "c": 3.307}, "sites": [["Zr", "4i", 0, 0.1998, 0], ["Cr", "4g", 0.3302, 0, 0], ["B", "4h", 0.122, 0, 0.5], ["B", "4j", 0, 0.4066, 0.5], ["B", "8q", 0.2252, 0.3416, 0.5]]}}, "notes_on_the_results": {"notes": ["The formation energy is relative to ω-Zr (lower in r²SCAN than its usual form), antiferromagnetic bcc Cr and α-rhombohedral B.", "Another structure of this formula, one from OQMD in space group Pbam, lies 2 meV per atom above the crystal, which counts as a tie, and has nearly the same volume.", "Its electrons could fill whole bands, but these overlap the next by at least 0.94 eV."]}, "run_times": {"relaxation_and_ground_state": ["The learned potential PET-OMat, first guess at the structure, which DFT may not use (12 atoms): 10 s on 4 vCPUs (AMD EPYC).", "r²SCAN single point, 7 runs (12 atoms): from 7 s (105 k-points, spin-polarised) to 24 s (336 k-points, spin-polarised, light settings) on 4 vCPUs, summing to 1.8 min.", "r²SCAN single point, 16 runs (spin-polarised): from 8 s (12 atoms, 432 k-points, light settings) to 23 s (24 atoms, 400 k-points) on 16 vCPUs (AMD EPYC), summing to 3.8 min.", "r²SCAN relaxation, 2 runs (12 atoms, 336 k-points, 6 steps): 34 s (spin-polarised) and 40 s on 4 vCPUs.", "r²SCAN relaxation, 4 runs (24 atoms, spin-polarised): from 22 s (192 k-points, 8 steps) to 37 s (400 k-points, 4 steps) on 16 vCPUs (AMD EPYC), summing to 2.0 min.", "r²SCAN single point with band energies (24 atoms, 400 k-points, bands at 180 k-points, spin-polarised): 43 s on 16 vCPUs (AMD EPYC).", "Together these used 2.0 vCPU-hours."]}}